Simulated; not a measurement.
{"formula": "Ba5Re3O15Cl", "space_group": "P6_3cm", "property": "point defect", "of": {"defect": "O vacancy", "site": ["O", "12d", 0.1316, 0.3897, 0.9353]}, "method": {"name": "HSE06 supercell at one k-point, with the atoms held where r²SCAN left them after a search in PBEsol, and corrected for its size", "program": "VASP 6.6.1, with our DFT code for the band gap and the permittivities, and pydefect 0.10.1 for the correction", "known_error": "Seven anion vacancies' levels were 0.5 eV from measured ones on average."}, "notes": ["The remaining notes are on the crystal's structure and ground state.", "The gap in r²SCAN is typically 20 to 30% too narrow, by our tests."], "caution": "Some of these results are doubtful; see the notes after them.", "values": {"host_band_gap_eV": 4.1, "stable_charges": [2, 1, 0], "further_charges_may_be_stable": true, "transition_levels": [{"charges": "+2/+1", "above_valence_band_eV": 2.19, "below_conduction_band_eV": 1.91}, {"charges": "+1/0", "above_valence_band_eV": 3.03, "below_conduction_band_eV": 1.07}]}, "structure": {"cell": {"a": 10.963, "c": 7.811}, "sites": [["Ba", "4b", "1/3", "2/3", 0], ["Ba", "6c", 0.2632, 0, 0.2396], ["Re", "6c", 0.3916, 0, 0.7946], ["O", "6c", 0.2965, 0, 0.6165], ["O", "12d", 0.1304, 0.5527, 0.2551], ["O", "12d", 0.1316, 0.3897, 0.9353], ["Cl", "2a", 0, 0, 0.4565]], "relaxed_in": "r²SCAN", "starting_structure": "a calculated one from the Materials Project"}, "ground_state": {"method": "r²SCAN", "program": "our DFT code", "energy_above_hull_meV_per_atom": 0, "magnetic_order": "none"}, "notes_on_the_results": {"notes": ["Charges from +2 to 0 were calculated, in a supercell of 96 atoms whose images lie 11.0 Å apart. There, at one mean-value k-point, away from Γ, VASP relaxed seven defect structures with PBEsol, and then, with r²SCAN, the best at each charge that the defect held. A relaxation stops, often at its first step in the second functional, once it is predicted to gain under 4 meV more in the first or 8 meV in the second, and that gain is counted. One that runs out of steps may have up to 50 meV left. The size correction (after Kumagai and Oba) uses a static permittivity of 10.9 to 12.0 by axis. Of two sites it is on the one that is lowest at a charge of +2, by 0.16 eV in PBEsol. Its other charges were started only there, and on another site its levels may differ.", "VASP then ran HSE06 on three of the defect's structures and on the perfect cell, with the atoms held. Those are the states that were stable in r²SCAN or might become so, and the hybrid hasn't tested any other charge. The valence-band top is the perfect cell's highest level, moved by r²SCAN's step from its k-point to the true top, and the gap of 4.1 eV is HSE06's by our DFT code. These values leave out spin–orbit coupling, which narrows the ground state's gap by 0.03 eV.", "As the Fermi level rises through the gap, the defect's charge goes from +2 to +1, then 0. (+2/+1) lies 2.19 eV above the valence-band top and 1.91 eV below the conduction-band bottom. (+1/0) lies 3.03 eV above the valence-band top and 1.07 eV below the conduction-band bottom. No negative state was found to be stable in the gap.", "Counting from the valence-band top, the study from r²SCAN's energies, in the same gap, has (+2/+1) at 2.22 eV; (+1/0) at 2.99 eV.", "At a charge of +2, its nearest Re (at first 1.82 Å away) moves about 0.25 Å outwards. At a charge of +1, with one unpaired electron and 72% of the atoms' spin on one Re, its nearest Re (at first 1.82 Å away) moves about 0.25 Å outwards. At a charge of 0, its nearest Re (at first 1.82 Å away) moves about 0.25 Å outwards.", "It didn't settle on every site, so a lower one may have been missed. No run was made at a negative charge, since the search stops where PBEsol shows no level of the defect's own for more electrons, so such a state isn't ruled out.", "HSE06 often makes so wide a gap too narrow, by a few tenths of an eV or, in the widest, by over 2 eV, so levels may lie further from one edge or both than is given, and one just inside the true gap may be missed."]}, "run_times": {"this_property": ["Our DFT code, r²SCAN single point (48 atoms, 3×3×3 k-mesh): 29 s on 4 vCPUs (AMD EPYC 9R45).", "Our DFT code, HSE06 single point with band energies (48 atoms, 12 k-points, bands at 1 k-point): 3.5 min on 32 vCPUs (Intel Xeon).", "Our DFT code, r²SCAN single point with band energies (48 atoms, 36 k-points, bands at 4 k-points): 27 s on 16 vCPUs (Intel Xeon).", "Our DFT code, r²SCAN DFPT Γ-point phonons, permittivity and Born charges with their ground state (48 atoms, 3×3×3 k-mesh, further k-points of its own for the field's response): 11 s on one H100 GPU.", "pydefect, finite-size charge corrections, 9 runs: 2 to 4 s each on 4 vCPUs (AMD EPYC), summing to 22 s.", "Its runs, timed or not, include those on the perfect crystal, and the semilocal search for the defect's structures."]}}